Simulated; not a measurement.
{"formula": "NaLiMn(CO3)(PO4)", "space_group": "P2_1", "property": "orbital make-up of the electronic states", "method": {"name": "r²SCAN+U (U = 1.7 eV on Mn), with Löwdin's projections of the states", "program": "our DFT code", "known_error": "In our tests on eleven compounds of Cr to Ni, VASP's U, which acts on other orbitals than our DFT code's, gave the d states 1 to 9 points more of the valence edge, in one made the lowest empty state another band's, and moved the d states' centre up by up to 0.4 eV and the anion's p down by up to 0.6 in the five where those were compared, while another choice of orbitals often changes a share by 10 to 60% of itself."}, "notes": ["Our DFT code projects the states on free atoms' orbitals, made orthogonal by Löwdin's method, and our own script averages over energy, so counts and shares are approximate.", "A shell's centre is the mean energy of the middle 80% of its filled states, over all its element's atoms, and its marks are the means around their 10% and 90% points. Its count includes its share of the bonds, so a formally empty shell has one too.", "What a shell has below the lowest energy that is counted, as in the 2s bands of N, O and F, is left out, so its count can be short.", "Energies are from the valence-band top, and states are counted down to −12 eV. A shell may have gaps between its marks, so its centre is a mean and needn't be a level. Weight in a distant band can pull a mark far out, and the centre too.", "The U lowers the filled states of the shell that it acts on and raises the empty ones, so these figures depend on its size.", "The shares of the highest filled and the lowest empty state are means over any states that are degenerate with them. Those within 0.3 eV can differ, since a flatter band nearby can outweigh that state.", "The rest of the states lies in shells that aren't named, such as most elements' outer s, or in no orbital, as between the atoms. Most metals' empty p shells aren't projected on, so their neighbours' counts and shares take in part of that weight.", "The remaining notes are on the crystal's structure and ground state.", "In our tests on oxides, the gap in r²SCAN with a U missed measured ones by 0.5 eV on average, and was about as often too wide as too narrow.", "r²SCAN+U can choose the wrong magnetic order, or give one to a crystal that really has none."], "caution": "The crystal's structure or ground state is in some doubt; see the notes after the results.", "structure": {"cell": {"a": 5.213, "b": 6.27, "c": 8.771, "beta": 90.55}, "sites": [["Na", "2a", 0.2184, 0, 0.2635], ["Li", "2a", 0.2329, 0.4664, 0.3136], ["Mn", "2a", 0.2268, 0.7997, 0.8544], ["C", "2a", 0.2842, 0.7603, 0.5665], ["P", "2a", 0.302, 0.2978, 0.9359], ["O", "2a", 0.0752, 0.7894, 0.6486], ["O", "2a", 0.1845, 0.2986, 0.0946], ["O", "2a", 0.2148, 0.4915, 0.8413], ["O", "2a", 0.2215, 0.1037, 0.8403], ["O", "2a", 0.2662, 0.7253, 0.4266], ["O", "2a", 0.3993, 0.8028, 0.0481], ["O", "2a", 0.4934, 0.7684, 0.6438]], "relaxed_in": "r²SCAN+U (U = 1.7 eV on Mn)", "starting_structure": "a calculated one from the Materials Project"}, "values": {"filled_shells": {"Mn 3d": {"electrons_per_atom": 4.9, "centre_eV": -3.73, "lower_mark_eV": -6.5, "upper_mark_eV": -1.3}, "C 2p": {"electrons_per_atom": 1.4, "centre_eV": -6.36, "lower_mark_eV": -7.2, "upper_mark_eV": -5.3}, "P 3p": {"electrons_per_atom": 1.0, "centre_eV": -5.94, "lower_mark_eV": -7.1, "upper_mark_eV": -3.3}, "O 2p": {"electrons_per_atom": 5.0, "centre_eV": -3.67, "lower_mark_eV": -7.4, "upper_mark_eV": -1.3}}, "shares_within_0.3_eV_of_the_valence_band_top_percent": {"O 2p": 73, "Mn 3d": 24, "the rest": 3}, "shares_within_0.3_eV_of_the_conduction_band_bottom_percent": {"Mn 3d": 56, "O 2p": 33, "P 3p": 2, "the rest": 9}, "shares_of_the_highest_filled_state_percent": {"O 2p": 79, "Mn 3d": 18, "the rest": 2}, "shares_of_the_lowest_empty_state_percent": {"Mn 3d": 57, "O 2p": 31, "P 3p": 3, "the rest": 10}, "other_spins_edge_below_the_valence_band_top_eV": 0.79, "other_spins_edge_above_the_conduction_band_bottom_eV": 2.33, "top_and_bottom_have_opposite_spins": false}, "ground_state": {"method": "r²SCAN+U", "program": "our DFT code", "energy_above_hull_meV_per_atom": 12, "magnetic_order": "ferromagnetic", "kind_of_order_is_decided_in_this_method": false}, "notes_on_the_results": {"notes": ["The remaining notes are on the crystal's structure and ground state.", "The magnetic order is undecided, since the lowest states are too close to rank with confidence.", "The electrons with a U may settle in several states, and this is the lowest that a search found in this cell."]}, "run_times": {"this_property": ["Our DFT code, r²SCAN+U single point with density of states (24 atoms, 60 k-points, 693-point k-mesh for the density of states, spin-polarised): 4.1 min on 16 vCPUs (Intel Xeon)."]}}